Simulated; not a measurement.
{"formula": "Ni2Ge", "space_group": "Pnma", "property": "surface energy and work function", "of": {"face": "(0 0 1)", "termination": "Ni, with Ge at 0.38 Å beneath it as cut"}, "method": {"name": "r²SCAN on a slab", "program": "dft", "known_error": "In our r²SCAN tests, work functions were 0.2 eV too low on average and up to 0.7 (37 faces of 16 crystals), and five elements' mean surface energies within 21% of measurement; compounds' are untested."}, "notes": ["The slab has no spin, so any moment that Ni would take up at the face is left out.", "The surface stress is rough: in our test on one face of a metal, it went from 0.8 to 1.9 N/m with the mesh and the thickness.", "The cut breaks 31.1 Ni–Ge (2.34 to 2.46 Å) and 31.1 Ni–Ni (2.62 to 2.72 Å) bonds per nm², for the two new faces together.", "The slab is bare and stoichiometric. A learned potential (PET-OMat) chose its cut and starting positions, from which r²SCAN relaxed it. A reconstruction may have been missed, and no other thickness was tried."], "values": {"surface_energy_J_per_m2": 1.78, "work_function_eV": 4.55, "tensile_surface_stress_averaged_over_directions_N_per_m": 4.7, "outer_atoms_move_out_from_slab_middle_A": {"Ni": -0.19}}, "structure": {"cell": {"a": 5.096, "b": 3.788, "c": 7.183}, "sites": [["Ni", "4c", 0.0437, 0.25, 0.2072], ["Ni", "4c", 0.171, 0.25, 0.5604], ["Ge", "4c", 0.2124, 0.25, 0.8867]], "relaxed_in": "r²SCAN", "starting_structure": "a calculated one from the Materials Project", "slab": {"atoms": 24, "thickness_A": 14.4, "surface_cell": {"a": 3.79, "b": 5.1, "gamma": 90.0}}}, "ground_state": {"method": "r²SCAN", "program": "dft", "energy_above_hull_meV_per_atom": 3, "magnetic_order": "none"}, "notes_on_the_results": {"notes": ["Another cut of this face gives 1.81 J/m²."]}, "run_times": {"this_property": ["The learned potential PET-OMat, first guess at the structure, which DFT may not use (12 atoms): 7 s on 4 vCPUs (Intel Xeon).", "The learned potential PET-OMat, screening and relaxations of candidate slabs, 3 runs (at most 112 atoms): from 54 s (1 face) to 4.3 min (14 faces) on 16 vCPUs (AMD EPYC), summing to 6.5 min.", "r²SCAN relaxation in a fixed cell, 4 runs (cell with vacuum): from 26 s (24 atoms, 80 k-points, 4 steps) to 64 s (36 atoms, 60 k-points, 5 steps) on 16 vCPUs (AMD EPYC), summing to 3.3 min.", "r²SCAN single point, 7 runs: from 23 s (12 atoms, 1,560 k-points) to 65 s (24 atoms, 165 k-points, cell with vacuum) on 16 vCPUs (AMD EPYC), summing to 4.8 min.", "Together these used 3.9 vCPU-hours.", "These runs were for 4 cuts of its faces together."]}}